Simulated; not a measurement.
{"material": "amorphous SiO₂/largely crystalline HfO₂ with an oxide layer of 50% Ta and 50% Zr, at 10.9×10¹⁴ cations/cm²", "family": "thinner and thicker dipole layers between amorphous silica and largely crystalline hafnia", "design": {"dopant": "Ta", "codopant": "Zr", "share": 50, "cations": 12}, "added_cations_1e14_per_cm2": {"Ta": 5.44, "Zr": 5.44}, "method": "Learned potentials made this structure. NEP89 quenched the two films, and PET-MAD relaxed them, and then, with every mass set to 25 u, melted the middle of the stack at 5000 K, held it at 3200 K for 4.5 ps, cooled it to 1400 K in 9 ps and then to 100 K, and relaxed it. r²SCAN at 500 eV (PAW, Γ point, dipole correction) then relaxed it for up to 12 steps, towards 0.12 eV/Å. Atoms tagged 0 stayed where the potentials put them, and those tagged 2 moved as one body. The undoped stacks' and crystalline oxides' values were calculated beforehand in the DFT code, with the same PAW files. A threshold shift is the vacuum step of a blank, which is the same stack with a layer of HfO₂, less this stack's. The blank's layer has as many cations as this one. What HSE06 adds to the blank is taken from a blank with eight. No cell was tested for whether bonds still join the silica to the hafnia.", "check_against_measurements": "At this dose the method failed its check. With La, Al and Y, mean shifts from the blank were 0.37 V off, where predicting no shift gives 0.29, though the three came out in the measured order. From the stack with no layer, which wasn't the check's zero, they were 0.20 V off. The measured values were interpolated or scaled from other doses, and the other elements and quantities are unchecked at this one. Measured with Ta alone, in other stacks: about +0.1 V from a cap of unknown dose (Sato et al., VLSI Symposium 2008). No measured shift was compared for Zr.", "limits": "There is no silicon channel, gate metal or fixed charge, and the layer was put at the interface by hand. The potentials have no explicit long-range electrostatics. PET-MAD's energies favour large dipoles more than r²SCAN's do, so it probably exaggerates differences between layers. The slab's free faces can set its gap. The melt's height is fixed by an assumed volume for each oxide, which the added thickness mostly repeats.", "note": "This is one small glass. Its step scatters from glass to glass by 0.6 to 1.2 V, depending on the layer, so only the mean of many is a prediction. A state's shares are as the DFT code divides it among the atoms, and another division would give other shares.", "zero_of_the_shifts": "The blank only adds HfO₂ to HfO₂, which should shift nothing, yet its vacuum step lies 0.41 ± 0.05 V from that of the stack with no layer, for an unknown cause. So the zero of these shifts is unsure by about that much, and those from the blank were mostly more negative than the measured ones. This layer's mean shift is negative from the blank and positive from the stack with no layer, so the calculation doesn't show which way it moves a threshold.", "threshold_shift_of_all_cells_V": {"mean": -0.177, "standard_error": 0.065, "cells": 128, "mean_from_the_stack_with_no_layer": 0.232}, "r2SCAN": {"vacuum_step_hafnia_less_silica_eV": -1.447, "slab_gap_eV": 3.99, "highest_filled_state_shares": {"Si": 0.0, "O": 0.94, "Hf": 0.03, "Zr": 0.02, "Ta": 0.0}, "lowest_empty_state_shares": {"Si": 0.0, "O": 0.34, "Hf": 0.07, "Zr": 0.07, "Ta": 0.52}, "threshold_shift_V": 0.099, "largest_force_left_eV_per_angstrom": 0.663, "dopants": {"Ta": {"effective_coordination_number": 5.2, "oxygen_bond_angstrom": 1.954, "share_of_its_oxygens_on_Si": 0.06, "share_of_its_oxygens_on_Hf": 0.61}, "Zr": {"effective_coordination_number": 5.22, "oxygen_bond_angstrom": 2.067, "share_of_its_oxygens_on_Si": 0.21, "share_of_its_oxygens_on_Hf": 0.46}}, "Si_O_Si_bridges": 43, "oxygens_on_one_Si": 10, "O_O_bonds": 0}, "structure_from_the_learned_potentials": {"cell_angstrom": [10.5, 10.5, 31.0], "elements": "Si O Si Si Si O O O O Si O O Si O O O O O Si O O Si O O Si Si O Si O Si O O O O Si O O Si O Si O O O Si Si O Si Si Si O Si O O O Si O O O O O O O O Si O O O O O Si O O O Hf Hf Hf Hf Hf Hf O Hf O Hf O O O O O Hf Hf O O O O Hf O O O Hf O O O O O Hf O O O O Hf Hf Hf Hf O O O O O O O O Hf O Hf O O O Hf O O O O Hf O O O O Hf O Hf O O Hf O Zr Ta O O O O O O O O O O Zr Zr O Zr O Zr Ta Zr O O Ta Ta O O O Ta Ta O O O O O O O O O O", "tags": "111101100011101111100011001001100010010001111001001111000110010000110111121221211111212122211222211112121211212212112211112112211122112222221222111111111111111111111111111111111111111", "positions_angstrom": [[8.846, 7.508, 11.964], [5.95, 10.375, 13.55], [5.904, 6.69, 11.067], [2.157, 6.981, 9.445], [8.864, 7.868, 6.41], [8.396, 2.942, 12.164], [1.22, 5.685, 9.742], [5.533, 2.681, 6.747], [7.373, 4.471, 6.107], [2.384, 2.802, 8.963], [1.293, 9.926, 11.478], [9.481, 4.335, 10.321], [4.144, 7.835, 13.374], [10.433, 10.126, 8.638], [3.477, 9.736, 9.965], [8.95, 1.423, 9.838], [9.048, 7.798, 10.362], [3.352, 1.821, 9.767], [7.802, 7.426, 9.385], [9.747, 3.645, 5.459], [7.304, 3.575, 8.552], [9.928, 2.061, 5.839], [5.414, 2.949, 15.491], [10.132, 1.111, 12.29], [4.35, 5.27, 8.867], [6.373, 3.944, 7.258], [2.25, 7.665, 10.894], [0.784, 9.171, 7.626], [3.167, 4.187, 8.748], [2.01, 6.522, 15.21], [1.068, 4.22, 12.019], [6.188, 0.344, 5.729], [8.029, 0.079, 7.574], [1.421, 7.861, 8.312], [0.588, 4.405, 10.492], [2.064, 2.247, 7.5], [4.922, 0.519, 8.081], [6.158, 0.873, 12.303], [10.311, 8.581, 6.489], [8.949, 4.845, 6.24], [3.718, 6.763, 8.947], [9.688, 6.457, 12.845], [7.289, 6.908, 12.034], [8.501, 4.552, 9.074], [4.348, 0.564, 9.635], [1.906, 10.106, 6.943], [2.13, 1.106, 6.366], [8.794, 1.554, 11.448], [5.07, 1.144, 6.581], [5.334, 5.141, 7.599], [2.697, 9.162, 11.27], [4.749, 6.985, 12.136], [5.325, 0.742, 10.915], [7.651, 5.837, 9.459], [7.746, 10.481, 5.968], [3.649, 1.097, 5.783], [9.071, 6.394, 5.735], [5.272, 5.352, 10.276], [7.653, 0.489, 11.814], [9.815, 1.931, 7.468], [0.899, 1.515, 5.368], [6.11, 2.352, 12.998], [9.45, 4.824, 7.797], [9.256, 0.728, 8.407], [8.181, 7.773, 7.895], [7.981, 8.925, 5.529], [2.816, 7.1, 13.946], [7.842, 2.45, 15.676], [8.751, 1.072, 5.251], [0.119, 10.067, 12.558], [6.319, 7.848, 9.928], [1.04, 3.037, 9.76], [8.417, 7.861, 15.034], [6.951, 9.131, 25.32], [6.498, 3.396, 17.216], [8.701, 6.547, 24.221], [5.198, 1.295, 24.218], [3.427, 4.796, 21.568], [5.199, 6.545, 24.222], [5.15, 0.98, 22.021], [6.948, 4.663, 21.622], [10.477, 1.335, 20.725], [10.136, 9.113, 15.452], [8.622, 8.94, 21.955], [1.698, 10.426, 25.689], [1.341, 1.635, 18.638], [10.454, 5.138, 23.742], [8.768, 6.233, 22.092], [10.45, 9.134, 25.32], [1.699, 6.545, 24.225], [10.446, 10.388, 23.736], [8.668, 0.825, 18.793], [1.731, 6.259, 21.972], [3.448, 10.383, 23.734], [10.45, 3.882, 25.322], [6.951, 2.408, 23.93], [1.697, 2.732, 25.746], [5.13, 3.659, 21.652], [5.169, 7.38, 20.506], [1.368, 5.063, 14.816], [8.376, 1.024, 21.789], [8.701, 7.983, 25.748], [5.248, 8.025, 14.526], [5.199, 10.424, 25.691], [6.812, 10.065, 21.687], [10.451, 7.664, 23.93], [1.611, 3.704, 21.661], [8.81, 3.696, 21.674], [8.698, 10.424, 25.695], [3.455, 9.983, 21.699], [8.701, 1.296, 24.22], [3.45, 9.132, 25.319], [10.246, 10.068, 21.672], [1.699, 7.985, 25.749], [1.546, 9.09, 21.827], [6.969, 5.996, 20.186], [6.952, 10.382, 23.735], [3.449, 7.658, 23.933], [2.023, 1.124, 22.076], [3.272, 0.671, 19.943], [10.393, 6.28, 20.033], [5.103, 2.063, 20.172], [10.449, 2.416, 23.928], [3.487, 5.216, 17.901], [3.442, 8.387, 20.468], [6.951, 7.658, 23.931], [8.697, 5.174, 25.692], [1.524, 7.705, 20.253], [1.914, 8.574, 18.46], [10.298, 8.817, 20.082], [5.2, 2.732, 25.745], [3.446, 5.131, 23.739], [10.444, 4.966, 21.565], [5.174, 8.887, 22.08], [6.947, 5.132, 23.737], [3.449, 2.409, 23.931], [5.198, 5.173, 25.694], [3.448, 3.88, 25.322], [8.701, 2.733, 25.748], [1.697, 1.297, 24.217], [5.455, 4.958, 17.649], [5.2, 7.983, 25.745], [6.95, 3.88, 25.32], [1.699, 5.175, 25.701], [9.22, 1.324, 16.895], [1.802, 2.13, 20.418], [5.108, 6.127, 22.11], [3.017, 6.44, 16.451], [3.573, 9.188, 12.629], [10.341, 3.581, 19.724], [3.411, 0.504, 16.524], [0.314, 10.348, 16.88], [0.687, 9.974, 14.059], [5.388, 2.167, 18.152], [7.309, 5.021, 14.368], [8.622, 10.454, 15.464], [6.782, 9.234, 14.929], [9.201, 5.936, 14.751], [6.978, 2.929, 20.242], [8.676, 7.496, 20.343], [5.294, 8.04, 18.49], [2.124, 10.425, 17.948], [6.627, 9.291, 18.441], [0.937, 3.479, 13.798], [9.369, 8.99, 12.539], [3.605, 5.936, 19.858], [8.81, 2.284, 20.106], [3.72, 2.216, 15.783], [1.426, 5.018, 18.142], [6.874, 8.496, 20.391], [3.101, 3.451, 16.936], [10.34, 4.191, 17.755], [7.571, 3.254, 13.939], [9.391, 5.427, 16.748], [8.482, 3.193, 18.123], [2.569, 2.373, 14.317], [8.206, 8.321, 18.329], [6.183, 0.231, 19.78], [0.123, 2.795, 16.523], [3.364, 3.275, 19.947], [0.587, 7.313, 15.449], [6.319, 9.948, 16.697], [9.517, 3.83, 14.215]]}, "structure_after_r2SCAN": {"cell_angstrom": [10.5, 10.5, 31.0], "elements": "Si O Si Si Si O O O O Si O O Si O O O O O Si O O Si O O Si Si O Si O Si O O O O Si O O Si O Si O O O Si Si O Si Si Si O Si O O O Si O O O O O O O O Si O O O O O Si O O O Hf Hf Hf Hf Hf Hf O Hf O Hf O O O O O Hf Hf O O O O Hf O O O Hf O O O O O Hf O O O O Hf Hf Hf Hf O O O O O O O O Hf O Hf O O O Hf O O O O Hf O O O O Hf O Hf O O Hf O Zr Ta O O O O O O O O O O Zr Zr O Zr O Zr Ta Zr O O Ta Ta O O O Ta Ta O O O O O O O O O O", "tags": "111101100011101111100011001001100010010001111001001111000110010000110111121221211111212122211222211112121211212212112211112112211122112222221222111111111111111111111111111111111111111", "positions_angstrom": [[8.604, 7.522, 11.977], [5.805, 9.75, 13.158], [5.705, 6.738, 11.017], [2.128, 6.946, 9.422], [8.864, 7.868, 6.41], [8.035, 2.854, 12.1], [1.199, 5.641, 9.734], [5.533, 2.681, 6.747], [7.373, 4.471, 6.107], [2.384, 2.802, 8.963], [1.084, 9.98, 11.422], [9.446, 4.243, 10.318], [3.704, 7.646, 13.251], [10.433, 10.126, 8.638], [3.328, 9.764, 9.961], [8.872, 1.404, 9.818], [8.812, 7.973, 10.42], [3.348, 1.825, 9.783], [7.682, 7.444, 9.359], [9.747, 3.645, 5.459], [7.304, 3.575, 8.552], [9.928, 2.061, 5.839], [4.695, 2.452, 15.627], [9.99, 1.205, 12.288], [4.35, 5.27, 8.867], [6.373, 3.944, 7.258], [2.07, 7.692, 10.834], [0.784, 9.171, 7.626], [3.167, 4.187, 8.748], [1.442, 6.337, 14.892], [0.995, 4.089, 11.987], [6.188, 0.344, 5.729], [8.029, 0.079, 7.574], [1.421, 7.861, 8.312], [0.555, 4.351, 10.47], [2.064, 2.247, 7.5], [4.922, 0.519, 8.081], [6.092, 0.523, 12.227], [10.311, 8.581, 6.489], [8.949, 4.845, 6.24], [3.718, 6.763, 8.947], [9.371, 6.313, 12.696], [7.012, 7.039, 12.036], [8.494, 4.554, 9.074], [4.286, 0.533, 9.598], [1.906, 10.106, 6.943], [2.13, 1.106, 6.366], [8.608, 1.536, 11.403], [5.07, 1.144, 6.581], [5.334, 5.141, 7.599], [2.48, 9.185, 11.224], [4.459, 6.984, 11.976], [5.349, 0.609, 10.794], [7.69, 5.851, 9.513], [7.746, 10.481, 5.968], [3.649, 1.097, 5.783], [9.071, 6.394, 5.735], [5.253, 5.316, 10.27], [7.64, 0.313, 11.774], [9.815, 1.931, 7.468], [0.899, 1.515, 5.368], [5.915, 1.859, 13.141], [9.45, 4.824, 7.797], [9.256, 0.728, 8.407], [8.181, 7.773, 7.895], [7.981, 8.925, 5.529], [2.339, 6.842, 13.652], [7.254, 2.33, 15.814], [8.751, 1.072, 5.251], [-0.009, 10.138, 12.564], [6.156, 7.812, 9.811], [1.007, 3.007, 9.7], [7.959, 7.593, 14.793], [5.757, 8.492, 25.149], [5.705, 2.932, 17.407], [7.507, 5.908, 24.05], [4.004, 0.656, 24.048], [2.315, 4.122, 21.428], [4.005, 5.905, 24.052], [3.96, 0.351, 21.845], [5.778, 4.08, 21.462], [9.234, 0.663, 20.546], [9.565, 8.987, 15.011], [7.444, 8.357, 21.787], [0.503, 9.787, 25.519], [0.16, 0.994, 18.537], [9.26, 4.499, 23.571], [7.624, 5.631, 21.933], [9.256, 8.494, 25.15], [0.505, 5.906, 24.055], [9.252, 9.748, 23.566], [7.569, 0.674, 18.399], [0.549, 5.595, 21.665], [2.253, 9.744, 23.564], [9.256, 3.242, 25.152], [5.756, 1.769, 23.76], [0.503, 2.093, 25.576], [4.043, 3.007, 21.516], [4.026, 6.769, 20.409], [0.651, 4.922, 14.589], [7.113, 0.498, 21.588], [7.507, 7.343, 25.577], [4.686, 7.696, 14.518], [4.005, 9.784, 25.521], [5.645, 9.513, 21.5], [9.256, 7.025, 23.76], [0.497, 3.033, 21.728], [7.646, 3.121, 21.511], [7.503, 9.785, 25.525], [2.23, 9.28, 21.525], [7.507, 0.657, 24.05], [2.256, 8.492, 25.148], [9.118, 9.387, 21.477], [0.505, 7.346, 25.578], [0.352, 8.375, 21.596], [5.793, 5.43, 20.069], [5.757, 9.742, 23.564], [2.255, 7.018, 23.763], [0.765, 0.41, 21.917], [2.148, 0.001, 19.799], [9.032, 5.489, 19.745], [3.958, 1.449, 20.012], [9.255, 1.776, 23.757], [2.74, 5.053, 17.707], [2.228, 7.624, 20.327], [5.756, 7.019, 23.761], [7.502, 4.534, 25.522], [0.348, 6.985, 19.857], [0.834, 8.028, 18.234], [9.112, 8.096, 19.879], [4.005, 2.092, 25.574], [2.252, 4.492, 23.568], [9.356, 4.338, 21.456], [3.989, 8.281, 21.911], [5.753, 4.493, 23.566], [2.254, 1.769, 23.761], [4.003, 4.534, 25.524], [2.254, 3.241, 25.152], [7.507, 2.093, 25.578], [0.503, 0.658, 24.046], [4.67, 4.527, 17.526], [4.006, 7.344, 25.575], [5.756, 3.24, 25.15], [0.505, 4.536, 25.531], [8.672, 1.035, 16.802], [0.587, 1.535, 20.344], [3.975, 5.493, 22.0], [2.343, 6.217, 16.194], [3.216, 9.106, 12.656], [9.527, 2.945, 19.758], [2.499, 0.098, 16.551], [-0.454, 9.959, 16.675], [0.448, 10.133, 14.079], [4.149, 1.787, 17.998], [6.973, 4.79, 14.171], [7.971, 10.257, 15.24], [6.289, 8.841, 14.836], [8.901, 5.687, 14.606], [5.819, 2.422, 19.865], [7.439, 6.88, 20.201], [4.077, 7.384, 18.304], [1.226, 9.9, 17.889], [5.444, 8.647, 18.239], [0.544, 3.145, 13.624], [9.298, 8.932, 12.692], [2.811, 5.173, 19.75], [7.748, 1.864, 19.958], [3.002, 1.898, 16.124], [0.588, 5.116, 18.374], [5.687, 7.935, 20.214], [2.176, 3.311, 16.991], [9.465, 4.193, 17.917], [7.248, 2.997, 13.978], [8.805, 5.303, 16.604], [7.607, 3.29, 18.389], [2.023, 2.17, 14.495], [6.993, 7.648, 18.185], [5.062, -0.341, 19.532], [-0.659, 2.709, 16.837], [2.181, 2.572, 19.946], [0.09, 7.23, 15.141], [5.503, 9.465, 16.558], [9.157, 3.406, 14.272]]}, "run_times": ["melt and quench of 2 cells with the learned potential PET-MAD, 64 runs (183 atoms): 2,191 to 5,471 s each on 4 vCPUs (AMD EPYC, Intel Xeon).", "r²SCAN relaxation, 128 runs (183 atoms): 156 to 1,100 s each on 16 vCPUs (AMD EPYC, Intel Xeon).", "HSE06 single point, 4 runs (183 atoms): 549 to 808 s each on 16 vCPUs (AMD EPYC)."]}